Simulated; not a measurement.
{"formula": "Ba2TaVO6", "space_group": "I4/mmm", "property": "magnetic ordering temperature, exchange couplings and magnons", "method": {"name": "r²SCAN linear response, with a classical Monte Carlo", "program": "The DFT code and UppASD 6.0.2", "known_error": "On insulators it came within a fifth of the measured ordering temperature for 10 of 16 in our first test, but within a quarter for only 3 of 11 in a second, where it gave 0.5 to 5 times the measured one."}, "notes": ["The spins are turned slightly, with all the electrons free to relax, and the energy is mapped on E = −Σ J e·e over pairs of unit vectors, so a positive J favours parallel spins.", "The magnons are from linear spin-wave theory without anisotropy.", "The response is on a k-mesh of 108 points, with 212 empty bands and a smearing of 0.05 eV.", "The response leaves out the U with which the crystal was relaxed.", "The Curie–Weiss temperature is much rougher than an ordering temperature, and can have the wrong sign where couplings compete.", "A coupling's neighbours are the number of such pairs that an atom of its first site has, on average.", "With the same couplings, quantum spins S would have mean-field and Curie–Weiss temperatures (S + 1)/S times as large as these classical ones.", "The values leave out spin–orbit coupling.", "The remaining notes are on the crystal's structure and ground state.", "In our tests on oxides, the gap in r²SCAN with a U missed measured ones by 0.5 eV on average, and was about as often too wide as too narrow.", "r²SCAN+U can choose the wrong magnetic order, or give one to a crystal that really has none.", "With a U, an order of the d orbitals can distort a crystal far more than it really does."], "caution": "Some of these results are doubtful; see the notes after them.", "values": {"neel_temperature_K": 104, "mean_field_temperature_K": 138, "curie_weiss_temperature_K": -148, "model_keeps_the_order": true, "magnon_bandwidth_meV": 38, "fastest_magnon_speed_km_per_s": 23, "slowest_magnon_speed_km_per_s": 16, "mean_spins_with_what_they_induce_μB": {"V": 1.94}, "chief_couplings": [{"pair": "V–V", "distance_Å": 5.69, "neighbours": 4, "spins": "parallel", "J_meV": -0.01}, {"pair": "V–V", "distance_Å": 5.75, "neighbours": 8, "spins": "opposed", "J_meV": -4.63}, {"pair": "V–V", "distance_Å": 8.04, "neighbours": 4, "spins": "parallel", "J_meV": -0.26}, {"pair": "V–V", "distance_Å": 8.23, "neighbours": 2, "spins": "parallel", "J_meV": -0.14}]}, "structure": {"cell": {"a": 5.687, "c": 8.227}, "sites": [["Ba", "4d", 0, 0.5, 0.25], ["Ta", "2a", 0, 0, 0], ["V", "2b", 0, 0, 0.5], ["O", "4e", 0, 0, 0.2422], ["O", "8h", 0.2492, 0.2492, 0]], "relaxed_in": "r²SCAN+U (U = 1 eV on V)", "starting_structure": "a calculated one from the Alexandria database"}, "ground_state": {"method": "r²SCAN+U", "program": "dft", "energy_above_hull_meV_per_atom": 0, "magnetic_order": "antiferromagnetic"}, "notes_on_the_results": {"notes": ["In this calculation it is an insulator. That is judged on a k-mesh, between whose points so narrow a gap may close.", "All of one atom's couplings add up to: V +35.7 meV. In such a sum each counts as positive where it favours this order. The model fades them out between 7 and 14 Å, and each sum is of the faded ones, though the chief couplings are given whole. In the model, parallel spins lie 37 meV per spin above this order, with the structure held.", "In the model this order is stable against every small turn, so no spiral, canting or other order lies lower.", "In our tests this response put near neighbours' couplings up to about 4 meV too far in favour of the order that it started from. With couplings as weak as these, that can decide whether the order is stable, and raise its temperature and its magnons' energies and speeds.", "The remaining notes are on the crystal's structure and ground state.", "The crystal's relaxation began in space group Fm-3m with 10 atoms in the primitive cell, and didn't keep that symmetry.", "The lowest calculated mixture of competing phases rests on the fitted energy of V, with which that metal's compounds are usually off by 0.1 eV for each of its atoms, and seldom by over 0.3. Alloys and other metal-rich compounds of V are left out in r²SCAN+U, and one of them might lower the mixture.", "Against the structure on which the magnetic orders were first compared, the lowest one's relaxation strains the crystal by up to 1.6%."]}, "run_times": {"this_property": ["r²SCAN single point (20 atoms, 64 k-points, spin-polarised, light settings): 23 s on 4 vCPUs (AMD EPYC).", "r²SCAN single point with exchange couplings (20 atoms, 108 k-points, spin-polarised): 2.7 min on 16 vCPUs (AMD EPYC).", "UppASD, classical Heisenberg Monte Carlo temperature scan with the model's ground state and spin waves (2 spins and 78 couplings per cell, supercells of some thousands of spins): 34 s on 16 vCPUs (AMD EPYC).", "Together these used 54 vCPU-minutes."]}}